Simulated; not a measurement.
{"formula": "Sr2AlSbSe5", "space_group": "Cmc2_1", "property": "refractive index and optical absorption", "method": {"name": "r²SCAN+rVV10 by independent particles, moved to HSE06's gap, without excitons, local fields, phonons or spin–orbit coupling", "program": "dft", "known_error": "In our tests on 54 crystals with direct gaps over 1.2 eV, it missed the refractive index measured below the gap by 3% on average, while Abbe numbers were about a quarter too high, and absorption near the edge was often only half the measured."}, "notes": ["If p, d or f levels of Sb form a band edge, spin–orbit coupling mixes them, which can brighten a weak or forbidden transition, though not one that parity forbids, and can shrink the spread between polarisations.", "The onsets share the error of HSE06's gap. In our tests on 150 semiconductors to which it gave 1 to 4 eV, HSE06 missed the measured gap by 0.3 eV on average, and was up to about 1 eV too narrow in ionic ones.", "Coordinates of k are in the reciprocal axes of the conventional cell.", "The remaining notes are on the crystal's structure and ground state.", "The gap in r²SCAN+rVV10 is typically 20 to 30% too narrow, by our tests."], "caution": "Some of these results are doubtful; see the notes after them.", "structure": {"cell": {"a": 4.091, "b": 18.236, "c": 12.946}, "sites": [["Sr", "4a", 0, 0.1135, 0], ["Sr", "4a", 0, 0.1255, 0.3542], ["Al", "4a", 0, 0.4475, 0.2639], ["Sb", "4a", 0, 0.2042, 0.6499], ["Se", "4a", 0, 0.0246, 0.6668], ["Se", "4a", 0, 0.2866, 0.0016], ["Se", "4a", 0, 0.3202, 0.3137], ["Se", "4a", 0, 0.3472, 0.6753], ["Se", "4a", 0, 0.4928, 0.9242]], "relaxed_in": "r²SCAN+rVV10", "starting_structure": "a calculated one from the Alexandria database"}, "values": {"refractive_index_at_long_wavelengths": 2.78, "electronic_permittivity": 7.73, "refractive_index_at_589_nm": 3.22, "refractive_index_at_589_nm_by_polarisation": {"along a": 3.34, "along b": 3.07, "along c": 3.25}, "birefringence_at_long_wavelengths": 0.151, "birefringence_at_589_nm": 0.267, "abbe_number": null, "onset_of_direct_absorption_at_1_per_μm_eV": 2.19, "onset_above_band_gap_eV": 0.29, "onset_of_direct_absorption_at_10_per_μm_eV": 2.65, "direct_absorption_at_589_nm_per_μm": 0, "efficiency_of_an_ideal_solar_cell_0.5_μm_thick_by_direct_absorption_percent": 15.4}, "ground_state": {"method": "r²SCAN+rVV10", "program": "dft", "energy_above_hull_meV_per_atom": 12, "magnetic_order": "none"}, "notes_on_the_results": {"notes": ["Every transition is moved up by 0.32 eV, which makes the least direct gap 2.17 eV, as in HSE06. The band gap in HSE06 is 1.90 eV, and without phonons nothing is absorbed between the two.", "The transition across r²SCAN+rVV10's least direct gap, at a point near k = (0, 0.77, 0), is weak: its Kane energy 2|p|²/m is 0.33 eV, as a mean over polarisations (0.00 along a, 0.03 along b and 0.98 along c). The first transition at that point whose mean Kane energy is 1 eV or more lies 0.90 eV higher.", "Some polarisation reaches 1 per μm at 2.17 eV, and at 2.45 eV all of them do, a spread of 0.28 eV. By axis, it is first reached at 2.45 eV along a, 2.28 eV along b and 2.17 eV along c.", "Up to 9 eV, the mean ε₂, smoothed by 0.1 eV, has peaks of 10 at 4.1 eV and 8.1 at 6.0 eV.", "The mean index rises by 0.5202 from 656 to 486 nm, for an Abbe number of 4.3, which doesn't count, since the crystal absorbs at or near those wavelengths.", "Sunlight (AM1.5G) offers 16.9 mA/cm² above the band gap of 1.90 eV, of which a film 500 nm thick on a mirror, with no reflection at its front, absorbs 10.5 by direct transitions. With only the radiative loss of a perfect absorber with that gap, a film's efficiency would be 15.4%.", "Spin–orbit coupling, which is left out, narrows the least direct gap by 0.10 eV, and may move the onsets by as much. The absorption at 589 nm could then be much stronger."]}, "run_times": {"this_property": ["HSE06 single point with band energies (18 atoms, 20 k-points, bands at 4 k-points): 49 s on 16 vCPUs (AMD EPYC).", "r²SCAN+rVV10 single point with independent-particle optics (18 atoms, 40 k-points, 20-point k-mesh for the optics, 225 bands, k·p interpolation between the k-points): 2.8 min on 4 vCPUs (AMD EPYC).", "r²SCAN+rVV10 single point with independent-particle optics (18 atoms, 40 k-points, 1 k-point for the optics, 53 empty bands): 98 s on 4 vCPUs (AMD EPYC).", "Together these used 31 vCPU-minutes."]}}